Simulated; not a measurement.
{"formula": "YInGa2Cl6", "space_group": "R3", "property": "refractive index and optical absorption", "method": {"name": "r²SCAN+rVV10 by independent particles, moved to HSE06's gap, without excitons, local fields, phonons or spin–orbit coupling", "program": "dft", "known_error": "In our tests on 54 crystals with direct gaps over 1.2 eV, it missed the refractive index measured below the gap by 3% on average, while Abbe numbers were about a quarter too high, and absorption near the edge was often only half the measured."}, "notes": ["The onsets share the error of HSE06's gap. In our tests on 31 oxides and halides of Zn, Cd, Ga, In, Ge, Sn or Sb, HSE06's gap was nearly always narrower than the measured one, by 0.55 eV on average.", "Coordinates of k are in the reciprocal axes of the conventional cell.", "The remaining notes are on the crystal's structure and ground state.", "The gap of a halide in r²SCAN+rVV10 is typically 25 to 35% too narrow, by our tests."], "caution": "The crystal's structure or ground state is in some doubt; see the notes after the results.", "values": {"refractive_index_at_long_wavelengths": 2.03, "electronic_permittivity": 4.11, "refractive_index_at_589_nm": 2.11, "refractive_index_at_589_nm_by_polarisation": {"across c": 2.1, "along c": 2.14}, "birefringence_at_long_wavelengths": 0.014, "birefringence_at_589_nm": 0.035, "abbe_number": 16, "onset_of_direct_absorption_at_1_per_μm_eV": 3.89, "onset_above_band_gap_eV": 0.13, "onset_of_direct_absorption_at_10_per_μm_eV": 3.93, "direct_absorption_at_589_nm_per_μm": 0, "efficiency_of_an_ideal_solar_cell_0.5_μm_thick_by_direct_absorption_percent": 0.1}, "structure": {"cell": {"a": 7.7, "c": 16.666}, "sites": [["Y", "3a", 0, 0, 0], ["In", "3a", 0, 0, 0.4569], ["Ga", "3a", 0, 0, 0.2265], ["Ga", "3a", 0, 0, 0.7024], ["Cl", "9b", 0.0729, 0.3364, 0.5928], ["Cl", "9b", 0.0864, 0.6851, 0.7743]], "relaxed_in": "r²SCAN+rVV10", "starting_structure": "a calculated one from the Alexandria database"}, "ground_state": {"method": "r²SCAN+rVV10", "program": "dft", "energy_above_hull_meV_per_atom": 132, "magnetic_order": "none"}, "notes_on_the_results": {"notes": ["Every transition is moved up by 0.56 eV, which makes the least direct gap 3.89 eV, as in HSE06. The band gap in HSE06 is 3.76 eV, and without phonons nothing is absorbed between the two.", "The transition across r²SCAN+rVV10's least direct gap, at the zone-boundary point k = (0, 0, 1.5), is allowed: its Kane energy 2|p|²/m is 1.26 eV, as a mean over polarisations (0.00 across c and 3.8 along c).", "The polarisations' onsets lie close together: their spread, from where one reaches 1 per μm to where all do, is 0.05 eV.", "Up to 11 eV, the mean ε₂, smoothed by 0.1 eV, has peaks of 2.5 at 4.1 eV, 4.6 at 5.4 eV and 7.0 at 6.5 eV.", "The remaining notes are on the crystal's structure and ground state.", "The crystal's relaxation moved far from the starting structure."]}, "run_times": {"this_property": ["HSE06 single point with band energies (10 atoms, 3×3×3 k-mesh, bands at 5 k-points): 25 s on 16 vCPUs (Intel Xeon).", "r²SCAN+rVV10 single point with independent-particle optics (10 atoms, 4×4×4 k-mesh, 102 bands, k·p interpolation between the k-points): 30 s on 4 vCPUs (Intel Xeon).", "r²SCAN+rVV10 single point with independent-particle optics (10 atoms, 4×4×4 k-mesh, 1 k-point for the optics, 27 empty bands): 28 s on 4 vCPUs (Intel Xeon).", "Together these used 11 vCPU-minutes."]}}